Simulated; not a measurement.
{"formula": "Y2Co3Si", "space_group": "R-3m", "property": "orbital make-up of the electronic states", "method": {"name": "r²SCAN, with Löwdin's projections of the states", "program": "our DFT code", "known_error": "In our tests on 61 crystals, our DFT code and VASP agreed within 0.05 eV on a centre and 1 point on a share nine times in ten, but another choice of orbitals often changes a share by 10 to 60% of itself, and typically moves a centre by 0.1 eV, or by 0.3 for an early metal's d and 0.7 for a metal's p."}, "notes": ["Our DFT code projects the states on free atoms' orbitals, made orthogonal by Löwdin's method, and our own script averages over energy, so counts and shares are approximate.", "A shell's centre is the mean energy of the middle 80% of its filled states, over all its element's atoms, and its marks are the means around their 10% and 90% points. Its count includes its share of the bonds, so a formally empty shell has one too.", "Energies are from the Fermi level, and states are counted down to −12 eV, or −17 for Y 4d and Si 3p. A shell may have gaps between its marks, so its centre is a mean and needn't be a level. Weight in a distant band can pull a mark far out, and the centre too.", "Densities of states are of both spins, and are converged to about 5%, except beside narrow peaks and in dips. Those at the Fermi level are averaged over about 0.1 eV, so beside a steep edge they take in its tail.", "The rest of the states lies in shells that aren't named, such as most elements' outer s, or in no orbital, as between the atoms. Most metals' empty p shells aren't projected on, so their neighbours' counts and shares take in part of that weight.", "The d shell of Y is wide enough to take in part of the neighbours' states, so its weight in the filled states and at the Fermi level can be too high.", "The remaining notes are on the crystal's structure and ground state.", "r²SCAN puts the magnetic metals Cr, Fe and Co too low in energy beside many of their compounds, so one that has been made can seem unstable, most of all where that element is among its competing phases.", "r²SCAN can give a metal moments that are too large, or that the real one lacks, and can choose the wrong order."], "caution": "The crystal's structure or ground state is in some doubt; see the notes after the results.", "values": {"filled_shells": {"Y 4d": {"electrons_per_atom": 2.4, "centre_eV": -2.39, "lower_mark_eV": -5.6, "upper_mark_eV": -0.5}, "Co 3d": {"electrons_per_atom": 7.8, "centre_eV": -2.07, "lower_mark_eV": -3.5, "upper_mark_eV": -0.7}, "Si 3p": {"electrons_per_atom": 3.1, "centre_eV": -3.57, "lower_mark_eV": -5.5, "upper_mark_eV": -1.2}}, "states_at_the_fermi_level_per_eV_per_atom": 0.43, "mean_states_per_eV_per_atom_in_ranges_from_the_fermi_level": {"−1.5 to 0 eV": 1.13, "−0.3 to 0 eV": 0.58, "0 to 0.3 eV": 0.59, "0 to 1.5 eV": 0.77}, "shares_at_the_fermi_level_percent": {"Co 3d": 45, "Y 4d": 33, "Si 3p": 7, "the rest": 16}, "states_at_the_fermi_level_per_eV_per_atom_of_its_element": {"Y 4d": 0.43, "Co 3d": 0.39, "Si 3p": 0.17}}, "structure": {"cell": {"a": 5.164, "c": 12.172}, "sites": [["Y", "6c", 0, 0, 0.3785], ["Co", "9d", 0.5, 0, 0.5], ["Si", "3a", 0, 0, 0]], "relaxed_in": "r²SCAN", "starting_structure": "a calculated one from the Materials Project"}, "ground_state": {"method": "r²SCAN", "program": "our DFT code", "energy_above_hull_meV_per_atom": 119, "magnetic_order": "ferromagnetic", "kind_of_order_is_decided_in_this_method": false}, "notes_on_the_results": {"notes": ["Within 1.5 eV of the Fermi level the density of states, per eV and atom and averaged over about 0.1 eV, is highest (1.83) at −1.45 eV. Within 1.5 eV of the Fermi level it is lowest (0.43) at −0.05 eV.", "The remaining notes are on the crystal's structure and ground state.", "Another structure of this formula, one built by analogy with a form of Sc₂Co₃Si, in space group P6_3/mmc, lies 31 meV per atom below the crystal.", "The magnetic order is undecided, since the lowest states are too close to rank with confidence."]}, "run_times": {"this_property": ["Our DFT code, r²SCAN single point with density of states (6 atoms, 9×9×9 k-mesh, 16×16×16 k-mesh for the density of states, spin-polarised): 41 s on 16 vCPUs (Intel Xeon)."]}}